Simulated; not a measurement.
{"formula": "Sr3AlSbO7", "space_group": "I4mm", "property": "phonon spectrum", "method": {"name": "harmonic phonons by finite displacements in r²SCAN", "program": "Our DFT code for the forces and phonopy 4.13 for the interpolation, with our own scripts for the force constants and sums", "known_error": "In our tests of r²SCAN, 11 of 136 crystals with a measured structure had an imaginary mode, and in 7 crystals whose lowest mode was at 20i to 73i cm⁻¹, VASP's lay within 9 cm⁻¹ of it."}, "notes": ["The force constants are from frozen waves at 4 distinct wavevectors, on a superlattice that is at least 7 Å across.", "The LO–TO splitting is from Born charges and ε∞ found by perturbation theory in our DFT code with r²SCAN.", "The optical frequencies at Γ are without the shift of the longitudinal modes.", "The zone's boundary is listed only where a wave doubles the cell.", "The dispersion's lines are in the reciprocal axes of the conventional cell, and run from Γ up to the wave that doubles the primitive cell. A point with * is interpolated, which is least sure for the lowest branches, and can make a real mode imaginary. At ζ = 0 the longitudinal modes have their shift for that direction. On a superlattice under 10 Å across, a low mode with * can be off by half or more, as one was in our test of HfVGe.", "A negative frequency is an imaginary one.", "Wavevectors q are in the reciprocal axes of the conventional cell.", "The values leave out spin–orbit coupling.", "The remaining notes are on the crystal's structure and ground state.", "The gap in r²SCAN is typically 20 to 30% too narrow, by our tests."], "caution": "Some of these results are doubtful; see the notes after them.", "values": {"has_imaginary_modes": true, "most_imaginary_frequency_cm-1": -154, "most_imaginary_at": "q = (1/2, 1/2, 0)", "highest_frequency_cm-1": 912, "optical_frequencies_at_gamma_cm-1": [83, 83, 113, 113, 115, 136, 136, 179, 196, 196, 209, 234, 234, 241, 248, 279, 279, 295, 295, 305, 305, 345, 360, 372, 372, 511, 540, 540, 599, 613, 728, 815, 815], "highest_longitudinal_frequency_at_gamma_cm-1": 871, "frequencies_at_zone_boundary_cm-1": {"q = (1/2, 1/2, 0)": [-154, -48, -34, 124, 124, 132, 138, 139, 145, 150, 156, 169, 215, 219, 230, 235, 263, 274, 297, 330, 364, 365, 396, 401, 402, 408, 408, 477, 477, 509, 529, 540, 620, 702, 718, 912], "q = (1/2, 0, 1/2)": [32, 103, 107, 112, 117, 127, 135, 138, 145, 148, 172, 186, 228, 232, 254, 261, 264, 283, 285, 311, 316, 342, 343, 385, 399, 419, 437, 456, 505, 515, 531, 572, 606, 693, 817, 873], "q = (0, 0, 1)": [50, 50, 61, 61, 75, 95, 117, 117, 136, 136, 197, 197, 203, 207, 232, 232, 241, 264, 281, 281, 295, 295, 304, 304, 345, 372, 372, 408, 540, 540, 562, 613, 686, 738, 815, 815]}, "dispersion_cm-1": {"(ζ, 0, 0)": {"ζ = 0": [0, 0, 0, 83, 84, 113, 114, 115, 136, 143, 179, 196, 209, 220, 234, 241, 243, 248, 279, 283, 295, 304, 305, 328, 345, 360, 372, 511, 514, 541, 553, 599, 613, 728, 815, 871], "ζ = 1/2*": [32, 104, 107, 112, 117, 125, 135, 139, 146, 148, 172, 187, 228, 231, 254, 261, 265, 283, 285, 311, 315, 342, 343, 385, 399, 419, 437, 456, 505, 516, 530, 572, 606, 693, 817, 873], "ζ = 1": [50, 50, 61, 61, 75, 95, 117, 117, 136, 136, 197, 197, 203, 207, 232, 232, 241, 264, 281, 281, 295, 295, 304, 304, 345, 372, 372, 408, 540, 540, 562, 613, 686, 738, 815, 815]}, "(ζ, ζ, 0)": {"ζ = 0": [0, 0, 0, 83, 84, 113, 114, 115, 136, 143, 179, 196, 209, 220, 234, 241, 243, 248, 279, 283, 295, 304, 305, 328, 345, 360, 372, 511, 514, 541, 553, 599, 613, 728, 815, 871], "ζ = 1/4*": [81, 93, 106, 112, 122, 129, 133, 144, 148, 153, 155, 170, 209, 213, 220, 235, 250, 284, 285, 305, 323, 362, 365, 381, 384, 409, 411, 456, 472, 522, 547, 561, 617, 707, 773, 906], "ζ = 1/2": [-154, -48, -34, 124, 124, 132, 138, 139, 145, 150, 156, 169, 215, 219, 230, 235, 263, 274, 297, 330, 364, 365, 396, 401, 402, 408, 408, 477, 477, 509, 529, 540, 620, 702, 718, 912]}, "(0, 0, ζ)": {"ζ = 0": [0, 0, 0, 83, 83, 113, 113, 136, 136, 142, 179, 196, 196, 213, 234, 234, 241, 266, 279, 279, 295, 295, 305, 305, 345, 372, 372, 408, 541, 541, 564, 610, 689, 737, 815, 815], "ζ = 1/2*": [29, 29, 42, 75, 75, 115, 115, 122, 136, 136, 191, 197, 197, 212, 233, 233, 241, 265, 280, 280, 295, 295, 304, 304, 345, 372, 372, 408, 541, 541, 563, 612, 687, 738, 815, 815], "ζ = 1": [50, 50, 61, 61, 75, 95, 117, 117, 136, 136, 197, 197, 203, 207, 232, 232, 241, 264, 281, 281, 295, 295, 304, 304, 345, 372, 372, 408, 540, 540, 562, 613, 686, 738, 815, 815]}}, "density_of_states": {"bin_width_cm-1": 50, "percent_of_modes": [1, 5, 18, 9, 10, 9, 8, 9, 6, 3, 7, 2, 3, 1, 3, 1, 1, 2, 1], "percent_imaginary": 0.9}, "mean_frequency_cm-1": null, "zero_point_energy_meV_per_atom": null, "vibrational_entropy_J_per_K_mol_atoms": null, "isochoric_heat_capacity_J_per_K_mol_atoms": null}, "structure": {"cell": {"a": 3.881, "c": 20.922}, "sites": [["Sr", "2a", 0, 0, 0], ["Sr", "2a", 0, 0, 0.1633], ["Sr", "2a", 0, 0, 0.3734], ["Al", "2a", 0, 0, 0.5749], ["Sb", "2a", 0, 0, 0.7774], ["O", "2a", 0, 0, 0.4859], ["O", "2a", 0, 0, 0.6859], ["O", "2a", 0, 0, 0.8732], ["O", "4b", 0, 0.5, 0.0837], ["O", "4b", 0, 0.5, 0.2829]], "relaxed_in": "r²SCAN", "starting_structure": "a calculated one, made by putting other elements into a structure from the Materials Project or the Crystallography Open Database and relaxing it with the learned potential PET-OMat"}, "ground_state": {"method": "r²SCAN", "program": "our DFT code", "energy_above_hull_meV_per_atom": 50, "magnetic_order": "none"}, "notes_on_the_results": {"notes": ["There are imaginary modes at 1 of the 4 wavevectors that were calculated. The lowest calculated mode is 154i cm⁻¹ at q = (1/2, 1/2, 0). It has 100% of its kinetic energy on O, and moves the atoms mostly perpendicular to c. O moves furthest. So the crystal would distort at 0 K, unless zero-point motion prevents it. Heat can make such a structure stable, which harmonic phonons can't show.", "The sums over the modes don't count as values, since they need every mode to be real. With every imaginary mode, which is 0.9% of all, taken as a real one of the same size, the sums over the zone give a mean frequency of 325 cm⁻¹, a zero-point energy of 60.5 meV per atom, and at 298 K an entropy of 22.1 and a heat capacity of 19.8 J/(K·mol of atoms)."]}, "run_times": {"this_property": ["Our DFT code, r²SCAN single point (12 atoms, 200 k-points): 17 s on 4 vCPUs (AMD EPYC).", "Our DFT code, r²SCAN single point, 66 runs: from 7 s (12 atoms, 200 k-points) to 22 s (24 atoms, 100 k-points) on 16 vCPUs (AMD EPYC), summing to 16 min.", "Our DFT code, r²SCAN DFPT permittivity and Born charges with their ground state (12 atoms, 100 k-points, further k-points of its own for the field's response): 11 s on 16 vCPUs (AMD EPYC).", "phonopy, phonon spectrum and thermal properties from given force constants (12 atoms): 8 s on 4 vCPUs (Intel Xeon).", "phonopy, phonon density of states from given force constants (12 atoms): 4 s on 4 vCPUs (Intel Xeon).", "phonopy, phonon dispersion from given force constants (12 atoms): 2 s on 4 vCPUs (Intel Xeon).", "Together these used 4.4 vCPU-hours."]}}